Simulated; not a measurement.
{"formula": "Ni4Mo4O17(O2)", "space_group": "P1", "property": "electronic permittivity and Born charges", "method": {"name": "HSE06 perturbation theory, with the ions held, on the structure from r²SCAN+U (U = 2.4 eV on Ni and 2.7 eV on Mo), in its magnetic order", "program": "dft", "known_error": "In our tests of HSE06 on 15 magnetic insulators, beside four in which it gave no value or didn't finish, the electronic permittivity was typically 6% from the measured one, and no crystal's mean error was much over 10%, except in two compounds of Eu, whose values were 20 and 51% too high."}, "notes": ["The indices and the reflectance, at normal incidence, hold well below the gap and above the vibrations, and the polarisability is by Clausius and Mossotti's relation. A single permittivity is a mean over directions, and the single index and the reflectance follow from the mean electronic permittivity. The principal indices are listed lowest first, and the birefringence is their spread.", "Tensors have x along a and y in the plane of a and b, and a Born tensor is that of the atom at its site's listed position, with a row for each direction of the field. An element's sites are numbered in the structure's order.", "The structure's stability wasn't tested in HSE06.", "The remaining notes are on the crystal's structure and ground state.", "In our tests on oxides, the gap in r²SCAN with a U missed measured ones by 0.5 eV on average, and was about as often too wide as too narrow.", "r²SCAN+U can choose the wrong magnetic order, or give one to a crystal that really has none."], "caution": "Some of these results are doubtful; see the notes after them.", "structure": {"cell": {"a": 6.813, "b": 6.866, "c": 9.24, "alpha": 76.84, "beta": 84.47, "gamma": 75.92}, "sites": [["Ni", "1a", 0, 0, 0], ["Ni", "1a", 0.0368, 0.1809, 0.2711], ["Ni", "1a", 0.3272, 0.4887, 0.6749], ["Ni", "1a", 0.3839, 0.667, 0.9422], ["Mo", "1a", 0.1929, 0.6354, 0.2873], ["Mo", "1a", 0.1983, 0.0296, 0.655], ["Mo", "1a", 0.4412, 0.1322, 0.0251], ["Mo", "1a", 0.9396, 0.5374, 0.9191], ["O", "1a", 0.0376, 0.4619, 0.296], ["O", "1a", 0.0313, 0.5244, 0.7381], ["O", "1a", 0.0538, 0.8998, 0.2223], ["O", "1a", 0.066, 0.7001, 0.9847], ["O", "1a", 0.1104, 0.0561, 0.4787], ["O", "1a", 0.2811, 0.6091, 0.4632], ["O", "1a", 0.3199, 0.9673, 0.9576], ["O", "1a", 0.3378, 0.1466, 0.2036], ["O", "1a", 0.3361, 0.7641, 0.7188], ["O", "1a", 0.3513, 0.2049, 0.6475], ["O", "1a", 0.3942, 0.3835, 0.9009], ["O", "1a", 0.4031, 0.5812, 0.1649], ["O", "1a", 0.6516, 0.4491, 0.6132], ["O", "1a", 0.6815, 0.6411, 0.9136], ["O", "1a", 0.7002, 0.03, 0.0348], ["O", "1a", 0.7064, 0.5857, 0.5243], ["O", "1a", 0.7717, 0.2132, 0.3097], ["O", "1a", 0.9898, 0.2836, 0.0397], ["O", "1a", 0.9869, 0.0832, 0.7767]], "relaxed_in": "r²SCAN+U (U = 2.4 eV on Ni and 2.7 eV on Mo)", "starting_structure": "a calculated one from the Alexandria database"}, "values": {"electronic_permittivity": 3.35, "refractive_index": 1.83, "principal_refractive_indices": [1.803, 1.819, 1.866], "birefringence": 0.063, "reflectance_below_the_gap": 0.086, "electronic_polarisability_Å3_per_formula_unit": 42.7, "electronic_permittivity_tensor": [[3.3, 0.08, -0.06], [0.08, 3.4, -0.05], [-0.06, -0.05, 3.34]], "born_charges_e": [{"site": "Ni1", "mean": 2.42, "tensor": [[2.56, 0.21, -0.25], [0.08, 2.51, -0.06], [0.11, -0.12, 2.18]]}, {"site": "Ni2", "mean": 2.13, "tensor": [[0.44, 0.62, 0.61], [0.27, 2.85, -0.07], [-0.18, -0.12, 3.09]]}, {"site": "Ni3", "mean": 2.48, "tensor": [[1.84, 0.34, 0.1], [0.2, 2.7, -0.02], [-0.38, -0.09, 2.89]]}, {"site": "Ni4", "mean": 2.42, "tensor": [[2.57, 0.21, -0.23], [0.09, 2.51, -0.09], [0.1, -0.13, 2.18]]}, {"site": "Mo1", "mean": 4.43, "tensor": [[3.56, 0.23, -0.01], [0.36, 4.73, -0.15], [0.1, -0.01, 4.99]]}, {"site": "Mo2", "mean": 4.35, "tensor": [[3.33, 0.25, 0.14], [0.32, 4.61, -0.05], [0.16, 0.02, 5.12]]}, {"site": "Mo3", "mean": 4.44, "tensor": [[5.0, -0.22, -0.18], [0, 4.61, 0], [-0.06, -0.07, 3.71]]}, {"site": "Mo4", "mean": 4.35, "tensor": [[4.69, -0.16, 0.04], [0, 4.62, 0.01], [0.03, -0.18, 3.75]]}, {"site": "O1", "mean": -1.63, "tensor": [[-1.7, -1.22, 0], [-1.63, -2.36, -0.04], [0.07, -0.02, -0.81]]}, {"site": "O2", "mean": -1.44, "tensor": [[-1.03, 0.18, 0.77], [0.3, -0.87, -0.62], [0.87, -0.52, -2.42]]}, {"site": "O3", "mean": -1.96, "tensor": [[-0.74, 0.19, -0.4], [0.66, -3.62, 0.9], [-0.33, 0.88, -1.52]]}, {"site": "O4", "mean": -1.85, "tensor": [[-2.17, -1.2, -0.52], [-1.32, -2.4, -0.67], [-0.56, -0.36, -1.0]]}, {"site": "O5", "mean": -1.75, "tensor": [[-0.69, -0.12, -0.81], [-0.07, -0.69, -0.11], [-1.28, -0.13, -3.86]]}, {"site": "O6", "mean": -1.69, "tensor": [[-0.78, -0.09, -0.69], [-0.09, -0.68, -0.16], [-1.12, -0.16, -3.6]]}, {"site": "O7", "mean": -1.86, "tensor": [[-2.11, -1.18, -0.52], [-1.32, -2.44, -0.7], [-0.58, -0.41, -1.03]]}, {"site": "O8", "mean": -1.57, "tensor": [[-1.38, 0.28, 1.09], [0.42, -0.9, -0.62], [1.1, -0.55, -2.42]]}, {"site": "O9", "mean": -1.96, "tensor": [[-0.85, 0.24, -0.38], [0.54, -3.46, 0.83], [-0.32, 0.85, -1.58]]}, {"site": "O10", "mean": -1.57, "tensor": [[-1.65, -1.14, -0.02], [-1.43, -2.28, -0.07], [0.05, 0.04, -0.79]]}, {"site": "O11", "mean": -1.88, "tensor": [[-0.94, -0.05, -0.22], [0.06, -2.85, 1.3], [-0.12, 1.04, -1.85]]}, {"site": "O12", "mean": -1.53, "tensor": [[-1.57, 0.45, 0.98], [0.38, -0.93, -0.48], [1.11, -0.53, -2.08]]}, {"site": "O13", "mean": -0.02, "tensor": [[-0.08, 0.17, -0.1], [-0.04, 0, 0.01], [0.06, -0.04, 0.02]]}, {"site": "O14", "mean": -1.64, "tensor": [[-3.42, 1.01, 0.05], [0.99, -0.99, -0.01], [0.09, -0.03, -0.51]]}, {"site": "O15", "mean": -1.72, "tensor": [[-3.67, 1.01, -0.03], [0.96, -1.0, -0.01], [0.07, -0.01, -0.5]]}, {"site": "O16", "mean": 0.04, "tensor": [[-0.03, -0.18, 0.2], [0.01, 0.09, -0.01], [0.04, 0.04, 0.05]]}, {"site": "O17", "mean": 0.37, "tensor": [[1.11, -0.18, -0.26], [-0.15, 0.02, 0.04], [-0.11, 0.02, -0.01]]}, {"site": "O18", "mean": -1.86, "tensor": [[-0.83, -0.01, -0.27], [0.07, -2.87, 1.3], [-0.09, 1.1, -1.89]]}, {"site": "O19", "mean": -1.5, "tensor": [[-1.43, 0.36, 0.91], [0.34, -0.92, -0.46], [1.15, -0.52, -2.13]]}]}, "ground_state": {"method": "r²SCAN+U", "program": "dft", "energy_above_hull_meV_per_atom": 79, "magnetic_order": "antiferromagnetic"}, "notes_on_the_results": {"notes": ["Where the gap without exact exchange is narrow or closed, as it is here, HSE06's electronic permittivity can be far off.", "The remaining notes are on the crystal's structure and ground state.", "The crystal holds O₂ or O₃ units that are hardly reduced. They gain from oxygen's fitted energy without having reacted, so it looks more stable than it is."]}, "run_times": {"this_property": ["HSE06 single point (54 atoms, 12 k-points, spin-polarised): 9.7 min on 16 vCPUs (Intel Xeon).", "HSE06 DFPT permittivity and Born charges with their ground state (54 atoms, 12 k-points, further k-points of its own for the field's response, spin-polarised): 78 min on 32 vCPUs (Intel Xeon).", "Together these used 44 vCPU-hours."]}}